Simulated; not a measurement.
{"film": "amorphous Ga–Zn oxide (Ga:Zn = 2:1)", "defect": "one added F", "series": "Added F atoms in amorphous Ga–Zn oxide (Ga:Zn = 2:1), from site to site", "method": "Plane-wave PAW DFT in our DFT code, at the one k-point (¼, ¼, ¼) and at the film's own fixed lattice. r²SCAN found the structures, with the middle of a smooth cutoff at 330 eV in the searches and then at 540 eV. HSE06, DD-PBE0 and HISS are single points at those structures, at 510 eV. DD-PBE0 has 1/ε∞ = 0.313 of exact exchange, by the film's calculated ε∞, and HISS is a double range-separated hybrid. An even number of electrons was relaxed without spin, and then tested for a lower magnetic state in r²SCAN, but not in the hybrids. \"HSE06, relaxed\" is no single point, but has each structure converged again in HSE06. At each charge DFT relaxed starting structures about the site. Where a first round of those gave a form of the wanted sort, with an even number of electrons, a learned potential proposed more. The lowest form of that sort was taken, which needn't be the lowest in the cell. Where hops were searched, it then settled, step by step, into any lower minimum that it reaches with its charge kept, either over less than 0.2 eV or, if that minimum is no hop away, by a way no higher than its lowest hop. The film wasn't annealed about it. Only the ion F⁻ was searched, between the film's atoms or in the place of an O that it pushes out. The first starts lay within about 3.5 Å of the chosen O, and were followed wherever they relaxed to. A formation energy has the Fermi level at the same method's conduction edge, counts F from ½F₂ at rest, and has Kumagai and Oba's correction for a charge's images. The edges are from a 2×2×2 mesh through Γ. Electrons that spread over more than a quarter of the atoms are the band's, and give no value. Atoms' charges and spins, lengths and harmonic wavenumbers are r²SCAN's, the last with all but the defect's own atoms held. A free energy adds the ideal gases, those atoms' modes and an O₂'s spin states, less the chosen O's three modes for each O of the film that those atoms include or replace, and no other change in the film's vibrations or edges. To see whether the glass itself had relaxed, each of r²SCAN's forms was undone and relaxed, which can miss a gain. A form one hop away wasn't, and may include one. It's the end of a hop that was recorded, and others may end lower. In, Ga and Zn count as bonded to O, F or N within 2.65, 2.35 and 2.5 Å, and to Cl within 0.35 more. Two anions are bonded within 2.1 Å, or 2.3 with Cl. A metal's count of O leaves out an added O₂. Its bond to O is broken or made if it passes that length by 0.15 Å on both sides. Coordinates are in Å from the middle of the defect's anions, or from the O that has most of a lone hole, as are a form's distances to the chosen site and to other forms. The film's change leaves out any atom that is added or taken out, with its bonds.", "film's_making": "The film is modelled by 8 cubic, periodic and stoichiometric cells of 168 atoms, with no surface and no hydrogen of their own. A learned potential cooled each from a melt, at 10 K/ps from 1,900 to 700 K, at no pressure. r²SCAN relaxed the cells to zero pressure, though a cube keeps a shear stress of about 1 GPa, and aged them: it put a vacancy (neutral, and +2) or a proton at each O, or a hydride beside each metal atom, relaxed, undid that and relaxed again, and kept any form that was over 0.04 eV lower with no O–O or metal–metal bond. A wider search can still find lower ones. A sputtered or ALD film isn't made so, and its structure may differ.", "known_errors": "At 30 sites of ten such defects in three compositions, r²SCAN's search was repeated with up to twice the starts and other random shakes. Of their 55 forms, 51 kept their energy within 0.05 eV. The other four differed by 0.3 to 0.5 eV (20 to 35% of r²SCAN's mean gap), two each way, so a search can miss a lower form. In cells four times as large, relaxed again in r²SCAN at the lower cutoff and with no new search, 55 formation energies moved by 0.13 eV, and 39 levels by 0.12 (root mean squares; both about 9% of that gap). Those of charged added O, of two holes and of two trapped electrons moved by up to 0.5. At the same structures, 16 r²SCAN levels differed in VASP by 0.04 eV, and 47 formation energies by 0.08 (root mean squares; 3 and 6% of that gap).", "lab_check": "No energy or level of this defect in an amorphous film was compared with a measurement, so those and their trends with composition are unchecked. In crystals, the enthalpies of making ZnF₂ and GaF₃ from their metals' oxides and F₂, with O₂ given off, were compared with measured ones, at 298 K and with r²SCAN's harmonic modes. HSE06's were 2.5% off (0.05 eV for each F; a root mean square), within our bar of 0.2 eV, r²SCAN's and DD-PBE0's 3%, and HISS's 6%. HSE06's gap of amorphous InGaZnO₄ is 21% under measured ones, and DD-PBE0's and HISS's are 8 to 9% over.", "cell": {"atoms": "Ga48 Zn24 O96", "side_Å": 12.83, "film's_density_g/cm³": 5.08}, "site": "cell 1, site 114, an O that was chosen at random, apart from its cell's others", "cell's_gap_eV": {"r²SCAN": 2.09, "HSE06": 3.31, "DD-PBE0": 4.66, "HISS": 4.27, "HSE06, relaxed": 3.34}, "calculated_static_permittivity_in_the_correction": 10.4, "charges": [{"charge": "−1", "starting_structures": "45", "it_is": "a fluoride ion", "its_anions": [{"atom": "F", "its_metals_(and_how_many_O_each_has)": "Ga at 1.83 Å (3 O), Zn at 2.28 Å (3 O)", "Bader_charge_e": -0.78}], "from_the_chosen_site_Å": 4.91, "film's_change": {"furthest_move": "Ga by 1.19 Å", "move_over_0.5_Å": "1 Ga", "bonds_broken": "1 Ga–O and 1 Zn–O", "bonds_made": "2 Zn–O"}, "atoms_within_3.5_Å_xyz": "F 0.00 0.00 0.00; Ga 0.70 -1.56 0.63; Zn -0.88 0.85 -1.93; O 0.59 2.00 -1.88; O -2.70 -1.11 -0.19; O 2.15 -1.11 1.68; O -0.73 -2.65 1.06; O 1.22 -2.62 -0.78; O -1.12 -0.85 -2.73; Zn 0.47 -2.03 -2.49; Ga -3.25 0.68 0.05; Ga 1.31 3.08 -0.59; O -2.51 2.04 1.07; O -2.68 1.55 -1.51", "its_own_atoms'_wavenumbers_cm⁻¹": [484, 185, 160], "formation_energy_eV": {"r²SCAN": -3.64, "HSE06": -3.78, "DD-PBE0": -4.41, "HISS": -4.43, "HSE06, relaxed": -3.8}, "of_which_the_images'_correction_in_r²SCAN_eV": 0.13, "to_add_for_a_free_energy_eV": {"against": "1 bar of F₂", "100 °C": 0.31, "250 °C": 0.43}}], "note_on_the_runs": "A run of rough relaxations has up to four, with the time of all and the steps of the longest.", "run_times": ["rough r²SCAN relaxations of a search, in our DFT code, 13 runs (168 to 169 atoms): 197 to 1,946 s each on 4 vCPUs (AMD EPYC, Intel Xeon).", "relaxations with a learned potential, and not DFT (169 atoms): 5 s on one shared H100.", "r²SCAN relaxation and single point, in our DFT code (169 atoms): 189 s on 8 vCPUs (AMD EPYC).", "single points in HSE06, DD-PBE0, HISS, with the search for lower states, in our DFT code (169 atoms): 37 s on one H100.", "HSE06 relaxation and single point, in our DFT code (169 atoms): 20 s on one H100.", "r²SCAN force constants by finite differences, in our DFT code, 2 runs (168 to 169 atoms): 185 to 260 s each on 8 vCPUs (AMD EPYC).", "the molecule F₂ in each method, with its modes, in our DFT code (2 atoms): 292 s on 8 vCPUs (AMD EPYC).", "rough r²SCAN relaxations of a search, in our DFT code (168 atoms): 7 s on one H200.", "r²SCAN relaxation and single point, in our DFT code (168 atoms): 11 s on one H200.", "single points in HSE06, DD-PBE0, HISS, with the search for lower states, in our DFT code (168 atoms): 36 s on one H200.", "HSE06 relaxation and single point, in our DFT code (168 atoms): 18 s on one H200.", "single points in r²SCAN, HSE06, DD-PBE0, HISS, with the search for lower states, in our DFT code (168 atoms): 130 s on one H200.", "single points in HSE06, with the search for lower states, in our DFT code (168 atoms): 34 s on one H200."]}